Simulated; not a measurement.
{"formula": "CuSeO4", "space_group": "Pnma", "property": "refractive index and optical absorption", "method": {"name": "r²SCAN by independent particles, moved to HSE06's gap, without excitons, local fields, phonons or spin–orbit coupling", "program": "dft", "known_error": "We have no test on magnets, and in our tests on 54 other crystals with direct gaps over 1.2 eV, it missed the refractive index measured below the gap by 3% on average."}, "notes": ["The onsets share the error of HSE06's gap. In our tests on nine magnetic oxides of copper, HSE06's gap was always wider than the measured one, by 1.4 eV on average.", "Coordinates of k are in the reciprocal axes of the conventional cell.", "The remaining notes are on the crystal's structure and ground state.", "r²SCAN can choose the wrong magnetic order, or give one to a crystal that really has none."], "caution": "Some of these results are doubtful; see the notes after them.", "values": {"refractive_index_at_long_wavelengths": 1.87, "electronic_permittivity": 3.48, "refractive_index_at_589_nm": 1.91, "refractive_index_at_589_nm_by_polarisation": {"along a": 1.89, "along b": 1.93, "along c": 1.91}, "birefringence_at_long_wavelengths": 0.036, "birefringence_at_589_nm": 0.04, "abbe_number": 27, "onset_of_direct_absorption_at_1_per_μm_eV": 4.0, "onset_above_band_gap_eV": 0.02, "onset_of_direct_absorption_at_10_per_μm_eV": 4.02, "direct_absorption_at_589_nm_per_μm": 0, "efficiency_of_an_ideal_solar_cell_0.5_μm_thick_by_direct_absorption_percent": 0.0}, "structure": {"cell": {"a": 8.811, "b": 6.752, "c": 5.002}, "sites": [["Cu", "4a", 0, 0, 0], ["Se", "4c", 0.1848, 0.25, 0.4473], ["O", "4c", 0.1267, 0.25, 0.7553], ["O", "4c", 0.3773, 0.25, 0.4209], ["O", "8d", 0.1323, 0.0444, 0.2959]], "relaxed_in": "r²SCAN", "starting_structure": "a calculated one from the Materials Project"}, "ground_state": {"method": "r²SCAN", "program": "dft", "energy_above_hull_meV_per_atom": 0, "magnetic_order": "antiferromagnetic"}, "notes_on_the_results": {"notes": ["Every transition is moved up by 2.71 eV, which makes the least direct gap 4.00 eV, as in HSE06. The band gap in HSE06 is 3.97 eV, and without phonons nothing is absorbed between the two.", "The transition across r²SCAN's least direct gap, at a point near k = (0, 0, 0.36), is weak: its Kane energy 2|p|²/m is 0.04 eV, as a mean over polarisations (0.00 along a, 0.00 along b and 0.12 along c). No transition at that point up to 3.0 eV higher has a mean Kane energy of 1 eV. But absorption is strong just above that gap, so the transition across the least direct gap doesn't describe the edge.", "The polarisations' onsets lie close together: their spread, from where one reaches 1 per μm to where all do, is 0.01 eV.", "Up to 11 eV, the mean ε₂, smoothed, has peaks of 0.78 at 4.1 eV, 2.8 at 4.8 eV and 2.5 at 7.8 eV.", "The shift exceeds the gap that it corrects, so the strength of the absorption near the edge is uncertain. Where that absorption is strong, the index is uncertain too, even at long wavelengths. In a magnet one shift for all transitions is crude, and those within an ion's own shell, which colour many such crystals, are missing.", "The remaining notes are on the crystal's structure and ground state.", "Without a U, the gap in r²SCAN of a compound with moments on an open d shell can be several times too narrow."]}, "run_times": {"this_property": ["HSE06 single point with band energies (24 atoms, 24 k-points, bands at 4 k-points, spin-polarised): 82 s on 16 vCPUs (AMD EPYC).", "r²SCAN single point with independent-particle optics, 2 runs (24 atoms, 120 k-points, spin-polarised): 53 s (1 k-point for the optics, 31 empty bands) and 9.6 min (67 empty bands) on 16 vCPUs (AMD EPYC).", "Together these used 3.2 vCPU-hours."]}}